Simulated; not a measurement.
{"material": "NiSb₂ on 3C-SiC(110)", "family": "contacts to silicon carbide", "design": {"semiconductor": "3C-SiC", "face": "(110)", "contact": "NiSb2"}, "name": "NiSb₂ on 3C-SiC(110)", "semiconductor": "3C-SiC", "semiconductor_face": "(110)", "contact": "NiSb2", "contact_structure": "relaxed from COD 9012553", "contact_space_group": "Pnnm", "spin": "none, so any magnetic order is left out", "terminating_element": null, "segregated_element": null, "method": "Periodic cells of alternating semiconductor and contact, each with two interfaces and its own orientation of the contact, which takes the strain. The learned potential PET-MAD chose each cell's endings and arrangement. Our DFT code then relaxed all but the semiconductor's middle in r²SCAN (PAW, 480 eV). A barrier joins r²SCAN's Fermi level to the bulk's HSE06 band edges through the electrostatic potential in that middle, with spin–orbit coupling in the valence edge. It and the interface energy are means of the cell's two interfaces. The interface energy is against the bulk semiconductor and the strained contact, whose strain energy is the learned potential's, at the chemical potentials given, which are in the middle of any range that is left free, and against the pure element for any added atoms. That with no reservoir has each cell at the potentials that favour it least, of those that the two crystals allow. A relaxation has settled once its forces are under 0.12 eV/Å and the next step promises under 0.03 eV, or once they are under 0.35 eV/Å and two steps have gained under 0.03 eV.", "check_against_measurements": {"summary": "This method failed its comparison with measurements on such contacts. Against 8 published barriers of cleanly laid or reacted contacts on bare 6H-SiC, it was 0.39 eV off (root mean square), and 0.18 eV too high on average. Seven more, on oxygen-covered 3C-SiC, were 0.71 eV too low. Over all 15, the difference between two contacts was 0.51 eV off, which is worse than the 0.41 eV of predicting none, and had the right sign in only 12 of 23 pairs that differ by 0.2 eV or more. Most compounds, and interface energies, are unchecked. The calculated gaps are 0.11 to 0.14 eV under the measured ones in Hara's thesis (Kyoto University). So these values are this method's, and aren't known to be a real contact's.", "properties": {}}, "notes": ["every interface is clean and at 0 K; the search lets the outer 3 to 4 Å of each crystal mix, which for a reactive metal can take up most or all of the contact, as that may be only 11 Å thick", "the search is short and can miss the lowest arrangement, and the barriers have no image lowering or band bending", "the k-mesh is shifted to leave out the zone's centre, so states at a band's very edge aren't sampled; a negative barrier means that the Fermi level lies in the band, and its size is rough", "VASP supplied the band edges' small steps from the k-mesh to the true extrema, and the spin–orbit shift"], "electron_barrier_eV": 0.64, "hole_barrier_eV": 1.58, "hse06_band_gap_eV": 2.22, "interface_energy_J_per_m2": 2.27, "interface_energy_with_no_reservoir_J_per_m2": 2.57, "values_are": "means over the cells", "cells_without_a_result": 0, "barrier_standard_error_eV": 0.19, "barrier_standard_error_is": "from the 0.27 eV by which such a contact's cells usually scatter", "chemical_potentials_against_the_elements_eV": {"Si": -0.36, "C": -0.36, "Ni": -0.29, "Sb": -0.15}, "cells": [{"contact_face": "(010)", "contact_strains_percent": [2.7, -2.6], "area_angstrom2": 40.2, "formula": "C39Ni14Sb20Si40", "electron_barrier_eV": 0.53, "hole_barrier_eV": 1.69, "interface_energy_J_per_m2": 2.27, "rough_electron_barriers_at_the_semiconductors_upper_and_lower_faces_from_the_field_in_its_middle_eV": [0.47, 0.59], "k_mesh": [6, 4, 1], "largest_force_eV_per_angstrom": 0.04, "relaxation_settled": true, "thickest_mixed_layer_angstrom": 0.0, "contact_atoms": 34, "contact_atoms_over_3.6_angstrom_from_the_semiconductors": 22, "structure_from_the_learned_potential": {"lattice_angstrom": [[3.079, 4.354, 0.0], [-6.157, 4.354, 0.0], [2.946, 0.707, 37.426]], "species": ["Ni", "Ni", "Sb", "Sb", "Sb", "Sb", "Ni", "Ni", "Ni", "C", "C", "Si", "Si", "C", "Si", "Si", "C", "Si", "Si", "C", "C", "C", "Si", "C", "C", "Si", "Si", "Si", "C", "Si", "C", "Si", "C", "Si", "C", "Si", "C", "Si", "C", "Si", "C", "Si", "C", "Si", "C", "Si", "C", "Si", "C", "Si", "C", "Si", "C", "Si", "C", "Si", "C", "Si", "C", "Si", "C", "Si", "C", "Si", "C", "Si", "C", "Si", "C", "Si", "C", "Si", "C", "Si", "C", "C", "Si", "C", "Si", "Si", "C", "Si", "Si", "C", "C", "C", "Si", "Si", "Ni", "Ni", "Sb", "Ni", "Sb", "Sb", "Sb", "Ni", "Ni", "Sb", "Sb", "Sb", "Sb", "Ni", "Ni", "Sb", "Sb", "Sb", "Sb", "Ni", "Ni", "Sb", "Sb", "Sb", "Sb"], "cartesian_positions_angstrom": [[-1.589, 3.334, -14.667], [-4.62, 5.554, -14.502], [-0.87, 1.058, -13.721], [-3.978, 3.253, -13.636], [-0.888, 4.327, -12.496], [-4.038, 6.457, -12.003], [1.424, 4.397, -11.606], [-1.59, 6.562, -11.517], [-2.252, 2.51, -11.495], [-4.559, 5.342, -10.106], [-1.563, 1.212, -10.024], [-0.011, 0.068, -10.032], [-3.015, 4.212, -10.026], [-1.588, 5.434, -9.933], [-0.014, 4.479, -9.843], [-4.597, 6.504, -8.546], [-3.097, 7.639, -8.513], [-1.541, 2.196, -8.461], [-1.56, 6.542, -8.456], [0.019, 3.24, -8.468], [-3.088, 3.243, -8.419], [-4.617, 5.444, -6.966], [-0.007, 0.005, -6.944], [-1.537, 1.092, -6.928], [-1.543, 5.441, -6.914], [-3.079, 4.354, -6.919], [0.006, 4.356, -6.915], [-1.539, 6.532, -5.383], [-3.08, 3.266, -5.381], [-4.617, 6.528, -5.404], [-3.078, 7.621, -5.4], [-1.54, 2.179, -5.385], [0.001, 3.263, -5.387], [-3.079, 4.354, -3.848], [-1.539, 5.442, -3.848], [-6.157, 4.354, -3.848], [-4.618, 5.442, -3.848], [0.0, 4.354, -3.848], [-1.539, 1.088, -3.848], [-1.539, 6.531, -2.309], [-3.079, 3.265, -2.309], [-4.618, 6.531, -2.309], [-3.079, 7.619, -2.309], [-1.539, 2.177, -2.309], [0.0, 3.265, -2.309], [-3.079, 4.354, -0.77], [-1.539, 5.442, -0.77], [-6.157, 4.354, -0.77], [-4.618, 5.442, -0.77], [0.0, 4.354, -0.77], [-1.539, 1.088, -0.77], [-1.539, 6.531, 0.77], [-3.079, 3.265, 0.77], [-4.618, 6.531, 0.77], [-3.079, 7.619, 0.77], [-1.539, 2.177, 0.77], [0.0, 3.265, 0.77], [-3.079, 4.354, 2.309], [-1.539, 5.442, 2.309], [-6.157, 4.354, 2.309], [-4.618, 5.442, 2.309], [0.0, 4.354, 2.309], [-1.539, 1.088, 2.309], [-1.539, 6.531, 3.848], [-3.079, 3.265, 3.848], [-4.618, 6.531, 3.848], [-3.079, 7.619, 3.848], [-1.539, 2.177, 3.848], [0.0, 3.265, 3.848], [-3.083, 4.362, 5.364], [-1.547, 5.445, 5.389], [-6.151, 4.351, 5.418], [-4.614, 5.453, 5.41], [-0.003, 4.353, 5.378], [-1.535, 1.073, 5.383], [-3.085, 3.238, 6.843], [-1.55, 2.175, 6.893], [0.01, 3.226, 6.921], [-1.555, 6.537, 6.95], [-4.59, 6.525, 6.985], [-3.088, 7.655, 7.023], [-0.027, 4.392, 8.351], [-3.021, 4.292, 8.372], [-1.544, 5.415, 8.443], [-1.595, 1.174, 8.48], [-4.542, 5.38, 8.497], [0.01, 0.078, 8.6], [-2.409, 2.414, 9.743], [1.289, 4.285, 10.188], [-1.471, 6.216, 10.264], [-4.07, 6.248, 10.553], [-5.581, 4.092, 10.918], [-0.952, 3.914, 11.228], [-0.98, 7.184, 12.518], [-1.03, 0.72, 12.542], [-4.774, 5.139, 13.369], [-1.668, 3.004, 13.476], [-2.384, 5.333, 14.249], [0.763, 3.101, 14.245], [-2.362, 2.034, 15.707], [-5.443, 4.201, 15.645], [-1.703, 6.236, 16.544], [1.381, 4.052, 16.538], [-1.038, 3.907, 17.429], [-4.116, 6.076, 17.405], [-1.042, 7.165, 18.832], [2.042, 4.994, 18.813], [-1.708, 2.973, 19.704], [-4.772, 5.141, 19.688], [-2.359, 5.303, 20.612], [0.704, 3.108, 20.532], [-2.365, 2.066, 22.003], [-5.424, 4.203, 21.976]]}, "structure_relaxed_in_r2scan": {"lattice_angstrom": [[3.079, 4.354, 0.0], [-6.157, 4.354, 0.0], [2.927, 0.705, 37.395]], "species": ["Ni", "Ni", "Sb", "Sb", "Sb", "Sb", "Ni", "Ni", "Ni", "C", "C", "Si", "Si", "C", "Si", "Si", "C", "Si", "Si", "C", "C", "C", "Si", "C", "C", "Si", "Si", "Si", "C", "Si", "C", "Si", "C", "Si", "C", "Si", "C", "Si", "C", "Si", "C", "Si", "C", "Si", "C", "Si", "C", "Si", "C", "Si", "C", "Si", "C", "Si", "C", "Si", "C", "Si", "C", "Si", "C", "Si", "C", "Si", "C", "Si", "C", "Si", "C", "Si", "C", "Si", "C", "Si", "C", "C", "Si", "C", "Si", "Si", "C", "Si", "Si", "C", "C", "C", "Si", "Si", "Ni", "Ni", "Sb", "Ni", "Sb", "Sb", "Sb", "Ni", "Ni", "Sb", "Sb", "Sb", "Sb", "Ni", "Ni", "Sb", "Sb", "Sb", "Sb", "Ni", "Ni", "Sb", "Sb", "Sb", "Sb"], "cartesian_positions_angstrom": [[-1.562, 3.348, -14.658], [-4.614, 5.55, -14.481], [-0.873, 1.077, -13.71], [-3.977, 3.238, -13.63], [-0.891, 4.33, -12.491], [-4.037, 6.445, -12.04], [1.434, 4.399, -11.582], [-1.608, 6.559, -11.514], [-2.289, 2.506, -11.496], [-4.557, 5.353, -10.119], [-1.562, 1.202, -10.022], [0.004, 0.076, -10.022], [-3.026, 4.214, -10.022], [-1.594, 5.419, -9.918], [-0.021, 4.486, -9.836], [-4.594, 6.508, -8.548], [-3.09, 7.64, -8.508], [-1.546, 2.192, -8.462], [-1.56, 6.536, -8.45], [0.018, 3.24, -8.467], [-3.092, 3.238, -8.414], [-4.615, 5.444, -6.966], [-0.004, 0.007, -6.944], [-1.536, 1.091, -6.927], [-1.545, 5.437, -6.909], [-3.082, 4.351, -6.918], [0.005, 4.356, -6.916], [-1.538, 6.529, -5.383], [-3.082, 3.265, -5.377], [-4.616, 6.529, -5.406], [-3.077, 7.621, -5.399], [-1.542, 2.179, -5.386], [0.001, 3.262, -5.386], [-3.079, 4.354, -3.848], [-1.539, 5.442, -3.848], [-6.157, 4.354, -3.848], [-4.618, 5.442, -3.848], [0.0, 4.354, -3.848], [-1.539, 1.088, -3.848], [-1.539, 6.531, -2.309], [-3.079, 3.265, -2.309], [-4.618, 6.531, -2.309], [-3.079, 7.619, -2.309], [-1.539, 2.177, -2.309], [0.0, 3.265, -2.309], [-3.079, 4.354, -0.77], [-1.539, 5.442, -0.77], [-6.157, 4.354, -0.77], [-4.618, 5.442, -0.77], [0.0, 4.354, -0.77], [-1.539, 1.088, -0.77], [-1.539, 6.531, 0.77], [-3.079, 3.265, 0.77], [-4.618, 6.531, 0.77], [-3.079, 7.619, 0.77], [-1.539, 2.177, 0.77], [0.0, 3.265, 0.77], [-3.079, 4.354, 2.309], [-1.539, 5.442, 2.309], [-6.157, 4.354, 2.309], [-4.618, 5.442, 2.309], [0.0, 4.354, 2.309], [-1.539, 1.088, 2.309], [-1.539, 6.531, 3.848], [-3.079, 3.265, 3.848], [-4.618, 6.531, 3.848], [-3.079, 7.619, 3.848], [-1.539, 2.177, 3.848], [0.0, 3.265, 3.848], [-3.079, 4.359, 5.363], [-1.547, 5.447, 5.388], [-6.149, 4.355, 5.419], [-4.609, 5.451, 5.407], [-0.003, 4.354, 5.38], [-1.535, 1.073, 5.383], [-3.08, 3.241, 6.837], [-1.55, 2.174, 6.894], [0.013, 3.219, 6.916], [-1.548, 6.543, 6.948], [-4.582, 6.526, 6.979], [-3.085, 7.661, 7.021], [-0.024, 4.399, 8.339], [-3.012, 4.296, 8.378], [-1.538, 5.412, 8.424], [-1.605, 1.182, 8.495], [-4.537, 5.383, 8.499], [0.014, 0.087, 8.603], [-2.461, 2.435, 9.754], [1.274, 4.279, 10.18], [-1.506, 6.197, 10.28], [-4.093, 6.235, 10.554], [-5.601, 4.08, 10.908], [-0.971, 3.906, 11.237], [-0.995, 7.175, 12.517], [-1.042, 0.716, 12.539], [-4.788, 5.139, 13.384], [-1.673, 3.005, 13.483], [-2.389, 5.351, 14.278], [0.759, 3.104, 14.264], [-2.358, 2.048, 15.72], [-5.44, 4.204, 15.663], [-1.69, 6.241, 16.561], [1.382, 4.064, 16.537], [-1.024, 3.925, 17.445], [-4.101, 6.095, 17.409], [-1.035, 7.186, 18.822], [2.039, 5.008, 18.8], [-1.708, 2.979, 19.701], [-4.777, 5.157, 19.681], [-2.356, 5.322, 20.601], [0.699, 3.12, 20.519], [-2.372, 2.051, 21.953], [-5.422, 4.206, 21.957]]}}, {"contact_face": "(011)", "contact_strains_percent": [2.7, 1.9], "area_angstrom2": 40.2, "formula": "C41Ni11Sb16Si43", "electron_barrier_eV": 0.76, "hole_barrier_eV": 1.47, "interface_energy_J_per_m2": 2.26, "rough_electron_barriers_at_the_semiconductors_upper_and_lower_faces_from_the_field_in_its_middle_eV": [0.64, 0.87], "k_mesh": [6, 4, 1], "largest_force_eV_per_angstrom": 0.074, "relaxation_settled": true, "thickest_mixed_layer_angstrom": 0.0, "contact_atoms": 27, "contact_atoms_over_3.6_angstrom_from_the_semiconductors": 15, "structure_from_the_learned_potential": {"lattice_angstrom": [[3.079, 4.354, 0.0], [-6.157, 4.354, 0.0], [-2.44, 1.839, 35.731]], "species": ["Ni", "Ni", "Sb", "Sb", "Sb", "Sb", "Ni", "Ni", "Si", "C", "Si", "C", "Si", "Si", "C", "Si", "Si", "C", "C", "C", "Si", "Si", "Si", "C", "C", "Si", "C", "C", "C", "Si", "Si", "C", "Si", "Si", "C", "Si", "C", "Si", "C", "Si", "C", "Si", "C", "Si", "C", "Si", "C", "Si", "C", "Si", "C", "Si", "C", "Si", "C", "Si", "C", "Si", "C", "Si", "C", "Si", "C", "Si", "C", "Si", "C", "Si", "C", "Si", "C", "Si", "C", "Si", "C", "Si", "C", "Si", "C", "Si", "C", "C", "C", "Si", "Si", "C", "Si", "Si", "Si", "C", "C", "Si", "Ni", "Ni", "Ni", "Sb", "Sb", "Sb", "Sb", "Ni", "Ni", "Sb", "Sb", "Sb", "Sb", "Ni", "Ni", "Sb", "Sb", "Sb", "Sb"], "cartesian_positions_angstrom": [[-2.642, 5.968, -16.404], [-1.005, 1.64, -16.282], [-1.948, 3.735, -15.25], [1.281, 1.916, -15.063], [-1.465, 6.979, -14.462], [1.502, 4.921, -13.942], [-5.315, 4.668, -13.09], [-0.898, 4.861, -13.077], [-3.092, 4.462, -12.773], [-0.063, 3.341, -11.658], [1.519, 2.245, -11.641], [-3.023, 7.635, -11.637], [-1.514, 2.206, -11.547], [-1.554, 6.481, -11.483], [-3.079, 3.192, -11.436], [-6.135, 4.35, -10.08], [-0.011, 4.344, -10.061], [1.548, 5.416, -10.054], [-4.617, 5.481, -10.04], [-1.551, 5.415, -9.945], [-3.094, 4.358, -9.945], [-1.536, 2.169, -8.491], [1.543, 2.194, -8.486], [-0.002, 3.265, -8.493], [-3.072, 7.634, -8.492], [-1.547, 6.53, -8.442], [-3.085, 3.253, -8.436], [-1.541, 1.087, -6.942], [-4.614, 5.45, -6.938], [0.003, 0.006, -6.946], [-0.004, 4.351, -6.943], [-1.543, 5.44, -6.91], [-3.079, 4.353, -6.913], [-1.541, 6.533, -5.382], [-3.08, 3.262, -5.38], [-4.617, 6.534, -5.394], [-3.078, 7.625, -5.395], [-1.539, 2.175, -5.395], [-0.0, 3.266, -5.395], [-3.079, 4.354, -3.848], [-1.539, 5.442, -3.848], [-6.157, 4.354, -3.848], [-4.618, 5.442, -3.848], [0.0, 4.354, -3.848], [-1.539, 1.088, -3.848], [-1.539, 6.531, -2.309], [-3.079, 3.265, -2.309], [-4.618, 6.531, -2.309], [-3.079, 7.619, -2.309], [-1.539, 2.177, -2.309], [0.0, 3.265, -2.309], [-3.079, 4.354, -0.77], [-1.539, 5.442, -0.77], [-6.157, 4.354, -0.77], [-4.618, 5.442, -0.77], [0.0, 4.354, -0.77], [-1.539, 1.088, -0.77], [-1.539, 6.531, 0.77], [-3.079, 3.265, 0.77], [-4.618, 6.531, 0.77], [-3.079, 7.619, 0.77], [-1.539, 2.177, 0.77], [0.0, 3.265, 0.77], [-3.079, 4.354, 2.309], [-1.539, 5.442, 2.309], [-6.157, 4.354, 2.309], [-4.618, 5.442, 2.309], [0.0, 4.354, 2.309], [-1.539, 1.088, 2.309], [-1.539, 6.531, 3.848], [-3.079, 3.265, 3.848], [-4.618, 6.531, 3.848], [-3.079, 7.619, 3.848], [-1.539, 2.177, 3.848], [0.0, 3.265, 3.848], [-3.088, 4.36, 5.367], [-1.544, 5.438, 5.412], [-6.155, 4.351, 5.394], [-4.621, 5.445, 5.387], [0.005, 4.358, 5.391], [-1.532, 1.086, 5.387], [-3.073, 3.234, 6.864], [0.005, 3.257, 6.933], [-1.53, 2.168, 6.94], [1.538, 2.156, 6.958], [-3.096, 7.623, 6.952], [-1.555, 6.512, 6.995], [-3.125, 4.321, 8.361], [0.071, 4.387, 8.422], [-4.626, 5.393, 8.466], [-1.541, 1.149, 8.498], [3.034, 4.367, 8.532], [-1.558, 5.618, 9.161], [-2.246, 2.587, 9.767], [-3.825, 6.717, 9.784], [0.1, 2.855, 10.769], [-3.206, 4.517, 11.116], [-2.846, 8.006, 11.692], [0.01, 5.562, 11.762], [-0.7, 1.449, 12.826], [-2.217, 5.812, 13.022], [-4.543, 6.041, 14.091], [-1.622, 3.52, 14.109], [1.734, 4.446, 14.962], [-1.131, 6.922, 15.038], [-0.549, 4.654, 16.156], [-5.183, 4.656, 16.156], [-2.842, 4.837, 17.329], [-0.009, 2.383, 17.296], [-2.716, 7.606, 18.224], [0.516, 5.754, 18.251]]}, "structure_relaxed_in_r2scan": {"lattice_angstrom": [[3.079, 4.354, 0.0], [-6.157, 4.354, 0.0], [-2.394, 1.797, 35.792]], "species": ["Ni", "Ni", "Sb", "Sb", "Sb", "Sb", "Ni", "Ni", "Si", "C", "Si", "C", "Si", "Si", "C", "Si", "Si", "C", "C", "C", "Si", "Si", "Si", "C", "C", "Si", "C", "C", "C", "Si", "Si", "C", "Si", "Si", "C", "Si", "C", "Si", "C", "Si", "C", "Si", "C", "Si", "C", "Si", "C", "Si", "C", "Si", "C", "Si", "C", "Si", "C", "Si", "C", "Si", "C", "Si", "C", "Si", "C", "Si", "C", "Si", "C", "Si", "C", "Si", "C", "Si", "C", "Si", "C", "Si", "C", "Si", "C", "Si", "C", "C", "C", "Si", "Si", "C", "Si", "Si", "Si", "C", "C", "Si", "Ni", "Ni", "Ni", "Sb", "Sb", "Sb", "Sb", "Ni", "Ni", "Sb", "Sb", "Sb", "Sb", "Ni", "Ni", "Sb", "Sb", "Sb", "Sb"], "cartesian_positions_angstrom": [[-2.656, 5.978, -16.429], [-1.045, 1.661, -16.336], [-1.979, 3.735, -15.261], [1.235, 1.903, -15.089], [-1.493, 7.013, -14.478], [1.454, 4.86, -14.029], [-5.357, 4.716, -13.104], [-0.928, 4.908, -13.1], [-3.129, 4.449, -12.792], [-0.043, 3.327, -11.634], [1.534, 2.236, -11.616], [-3.01, 7.622, -11.606], [-1.497, 2.226, -11.506], [-1.538, 6.479, -11.488], [-3.069, 3.194, -11.448], [-6.126, 4.34, -10.068], [-0.005, 4.344, -10.051], [1.554, 5.41, -10.051], [-4.606, 5.47, -10.023], [-1.54, 5.417, -9.944], [-3.08, 4.356, -9.94], [-1.529, 2.171, -8.484], [1.549, 2.188, -8.476], [0.006, 3.264, -8.485], [-3.067, 7.63, -8.48], [-1.542, 6.529, -8.439], [-3.078, 3.252, -8.437], [-1.536, 1.085, -6.942], [-4.611, 5.446, -6.93], [0.008, 0.002, -6.939], [0.001, 4.35, -6.937], [-1.538, 5.437, -6.91], [-3.076, 4.353, -6.91], [-1.539, 6.53, -5.382], [-3.078, 3.262, -5.379], [-4.615, 6.532, -5.391], [-3.076, 7.622, -5.39], [-1.537, 2.175, -5.394], [0.002, 3.264, -5.391], [-3.079, 4.354, -3.848], [-1.539, 5.442, -3.848], [-6.157, 4.354, -3.848], [-4.618, 5.442, -3.848], [0.0, 4.354, -3.848], [-1.539, 1.088, -3.848], [-1.539, 6.531, -2.309], [-3.079, 3.265, -2.309], [-4.618, 6.531, -2.309], [-3.079, 7.619, -2.309], [-1.539, 2.177, -2.309], [0.0, 3.265, -2.309], [-3.079, 4.354, -0.77], [-1.539, 5.442, -0.77], [-6.157, 4.354, -0.77], [-4.618, 5.442, -0.77], [0.0, 4.354, -0.77], [-1.539, 1.088, -0.77], [-1.539, 6.531, 0.77], [-3.079, 3.265, 0.77], [-4.618, 6.531, 0.77], [-3.079, 7.619, 0.77], [-1.539, 2.177, 0.77], [0.0, 3.265, 0.77], [-3.079, 4.354, 2.309], [-1.539, 5.442, 2.309], [-6.157, 4.354, 2.309], [-4.618, 5.442, 2.309], [0.0, 4.354, 2.309], [-1.539, 1.088, 2.309], [-1.539, 6.531, 3.848], [-3.079, 3.265, 3.848], [-4.618, 6.531, 3.848], [-3.079, 7.619, 3.848], [-1.539, 2.177, 3.848], [0.0, 3.265, 3.848], [-3.082, 4.362, 5.36], [-1.539, 5.44, 5.407], [-6.154, 4.355, 5.386], [-4.619, 5.446, 5.385], [0.007, 4.356, 5.389], [-1.532, 1.086, 5.384], [-3.066, 3.239, 6.852], [0.005, 3.254, 6.941], [-1.532, 2.168, 6.934], [1.545, 2.154, 6.957], [-3.094, 7.627, 6.939], [-1.552, 6.53, 6.97], [-3.122, 4.277, 8.386], [0.058, 4.393, 8.416], [-4.608, 5.386, 8.459], [-1.555, 1.147, 8.488], [3.033, 4.364, 8.528], [-1.561, 5.656, 9.118], [-2.241, 2.593, 9.817], [-3.868, 6.746, 9.812], [0.076, 2.887, 10.868], [-3.249, 4.566, 11.126], [-2.873, 8.02, 11.719], [0.003, 5.617, 11.807], [-0.699, 1.467, 12.904], [-2.23, 5.806, 13.049], [-4.544, 6.029, 14.133], [-1.638, 3.529, 14.15], [1.722, 4.436, 15.009], [-1.142, 6.915, 15.054], [-0.558, 4.644, 16.177], [-5.192, 4.64, 16.166], [-2.849, 4.831, 17.353], [-0.002, 2.369, 17.34], [-2.708, 7.596, 18.225], [0.523, 5.715, 18.278]]}}], "notes_on_the_results": {"notes": ["the search could add or remove atoms at the chemical potentials given, as if from a reservoir, and the interface energy includes what that gained; had the two crystals been their only source, with pure elements left over, the same cells would give 2.57 J/m², or less if those elements reacted in turn"]}, "run_times": ["structure search with the learned potential PET-MAD, 2 runs (111 to 113 atoms): 462 to 590 s each on 16 vCPUs (AMD EPYC, Intel Xeon).", "r²SCAN relaxation in our DFT code, 2 runs (111 to 113 atoms): 84 to 113 s each on 16 vCPUs (Intel Xeon).", "r²SCAN single point in our DFT code (113 atoms): 1,379 s on 16 vCPUs (Intel Xeon).", "r²SCAN single point in our DFT code (111 atoms): 171 s on 16 vCPUs (Intel Xeon)."]}